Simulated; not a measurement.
{"property": "migration barrier of a dopant or an impurity", "host": "ZnS", "host_structure": "zinc-blende", "guest": "Al", "defect": "interstitial Al", "charge": 1, "unpaired_electrons": 0, "choice_of_charge": "A rough first look in r²SCAN tried the charges +3 and +1. This one was taken as the lowest of those over part of the gap. It needn't be the stable one at a given Fermi level.", "definition": "The highest point of the lowest path that was found on which the guest can travel without end in at least one direction, counted from the defect's lowest form (a form is a relaxed local minimum), at a fixed charge and spin. As for diffusion in equilibrium, the path needn't pass through that form, though a guest that starts there has to get out of it first. The guest may take a host atom's site while that atom stays beside it (within 3.3 Å for the lowest form, unless the path has a lower one, and about 4.7 Å on the way, or 0.3 Å more in the larger cell). It leaves out the energy to form the defect, and any trapping at others.", "method": "Plane-wave PAW DFT in our DFT code, on the host's r²SCAN lattice, with the supercell fixed and all atoms free. Forms were relaxed from many starts and joined by climbing-image elastic bands, in r²SCAN at 420 eV, in 64 sites with 2×2×2 k-points. The search then went on from its low forms and hops in 216 sites with one mean-value k-point. In all it took 127 relaxations and 112 bands in r²SCAN. r²SCAN's barrier is from single points on the deciding structures, at 520 eV with 2×2×2 k-points. HSE06's adds to each of those the change from r²SCAN to HSE06 in the 64-site cell, where both relaxed the forms and the bands. HSE06 had no search of its own. The barrier has no spin polarisation. Single points at 420 eV, with the searches' k-points, then tested the lowest form and the highest saddle against r²SCAN's triplet and, if that lay under 2.5 eV above, against a start with opposite spins. Warnings about magnetism can come from those. A charged cell has a uniform background, and no correction, which would nearly cancel in a barrier. There is no zero-point, thermal, spin–orbit or added dispersion term.", "known_errors": "Against measured barriers of interstitials, r²SCAN missed 13 in covalent semiconductors, mostly silicon, by 0.11 eV on average (at worst 0.75 too low); 5 of H, Li and He in TiO₂, SnO₂ and In₂O₃ by 0.42 eV on average (at worst 1.15 too low); and 10 loosely measured ones, most in nitrides, by 0.43 eV on average (at worst 1.15 too low). HSE06 did about as well. None was of a halogen or in HfO₂, ZrO₂ or Al₂O₃, and a measured barrier can include trapping or be along a harder direction. The search can miss a lower form or path. A second one, with other random starts and twice the effort, moved 3 of 97 barriers by over 0.1 eV. VASP, on the same structures, came within 0.02 eV of 18 r²SCAN barriers of closed-shell defects in hosts with a gap, on average, and 0.11 at worst.", "migration_barrier_eV": {"r2SCAN": 0.95, "HSE06": 0.77}, "r2SCAN_barrier_is_for_travel": "in all three dimensions", "directions": {"about": "These are r²SCAN's as relaxed, and those by extent count from form A. Directions and planes are in the conventional cell, and stand for their equivalents, which together may span more dimensions than one path does. All but the lowest had a lighter search, and so are upper bounds.", "r2SCAN_barriers_by_extent_of_travel_eV": {"in all three dimensions": 0.95}, "if_it_never_rests_on_a_host_site": {"r2SCAN_barrier_eV": 0.76, "from_a_form_whose_r2SCAN_energy_is_eV": 0.19, "which_is": "Al 0.6 Å from a site of Zn, with a displaced Zn atom 2.2 Å from it. Nearest to the guest are 1 Zn at 2.23 Å and 3 S at 2.28 Å."}}, "path": {"about": "Structures and energies here are r²SCAN's as relaxed, before the final single points, and energies count from form A. A letter stands for all of a form's copies by symmetry, and a hop may be taken either way. Up to five of the lowest forms are listed, with those on the path. Other atoms than those named may lie well off their sites.", "forms": {"A": {"r2SCAN_energy_eV": 0.0, "is": "Al 0.4 Å from a site of Zn, with a displaced Zn atom 2.4 Å from it. Nearest to the guest are 4 S at 2.38 to 2.46 Å and 1 Zn at 2.42 Å."}, "B": {"r2SCAN_energy_eV": 0.19, "is": "Al 0.6 Å from a site of Zn, with a displaced Zn atom 2.2 Å from it. Nearest to the guest are 1 Zn at 2.23 Å and 3 S at 2.28 Å."}, "C": {"r2SCAN_energy_eV": 0.23, "is": "Al 0.5 Å from a site of Zn, with a displaced Zn atom 2.3 Å from it. Nearest to the guest are 3 S at 2.30 Å and 1 Zn at 2.31 Å."}, "D": {"r2SCAN_energy_eV": 0.67, "is": "Al between the sites. Nearest to the guest are 1 S at 2.24 Å, 1 Zn at 2.35 Å and 2 S at 2.48 to 2.49 Å."}, "E": {"r2SCAN_energy_eV": 0.8, "is": "Al between the sites. Nearest to the guest are 1 Zn at 2.31 Å, 3 S at 2.33 to 2.48 Å and 2 Zn at 2.85 Å."}, "F": {"r2SCAN_energy_eV": 0.84, "is": "Al between the sites. Nearest to the guest are 1 S at 2.26 Å, 2 Zn at 2.38 to 2.51 Å and 2 S at 2.57 Å."}}, "hops": [{"hop": 1, "between": ["F", "D"], "largest_moves": "Al by 1.6 Å", "r2SCAN_energies_along_it_eV": [0.84, 0.87, 0.84, 0.74, 0.67]}, {"hop": 2, "between": ["F", "F"], "largest_moves": "Al by 1.1 Å", "r2SCAN_energies_along_it_eV": [0.84, 0.89, 0.95, 0.89, 0.84], "is_the_highest": true}], "a_sequence_of_hops_that_repeats": [1, 2, 1], "at_the_highest_saddle": "Nearest to the guest are 3 S at 2.44 to 2.49 Å and 4 Zn at 2.50 to 2.75 Å.", "r2SCAN_top_of_the_lowest_path_found_that_passes_through_A_as_relaxed_eV": 0.99}, "r2SCAN_as_relaxed_by_sites_in_the_supercell_eV": {"64": 0.98, "216": 0.95, "64, for the larger cell's form and saddle": 0.99}, "structures": {"about": "The cells are the host's r²SCAN ones. The atoms are those within 4.5 Å of the guest, in Å from it, as r²SCAN relaxed them. The saddle needn't lie beside the lowest form.", "space_group": "F-43m (216)", "conventional_cell_ang": [[5.389, 0.0, 0.0], [0.0, 5.389, 0.0], [0.0, 0.0, 5.389]], "supercell_ang": [[0.0, -16.167, 0.0], [-16.167, 0.0, 0.0], [0.0, 0.0, -16.167]], "lowest_form": ["Al 0.00 0.00 0.00", "S 1.11 -1.11 -1.78", "S 1.11 1.78 1.11", "S -1.78 -1.11 1.11", "Zn 1.39 -1.39 1.40", "S -1.42 1.42 -1.42", "Zn 2.51 -2.51 -0.51", "Zn 2.51 0.51 2.51", "Zn -0.51 -2.51 2.51", "Zn 2.50 0.29 -3.04", "Zn 2.50 3.04 -0.29", "Zn -0.29 -2.50 -3.04", "Zn -0.29 3.04 2.50", "Zn -3.04 -2.50 -0.29", "Zn -3.04 0.29 2.50", "Zn -0.22 2.87 -2.87", "Zn -2.87 0.22 -2.87", "Zn -2.87 2.87 -0.22", "S 1.11 -3.85 1.11", "S 3.85 -1.11 1.11", "S 1.11 -1.11 3.85", "S 3.79 1.60 -1.60", "S -1.60 -3.79 -1.60", "S -1.60 1.60 3.79"], "highest_saddle": ["Al 0.00 0.00 0.00", "S 0.01 -2.44 0.14", "S 0.01 0.15 -2.44", "S 2.47 0.25 0.25", "Zn 1.52 -1.40 -1.41", "Zn -1.70 -0.71 1.81", "Zn -1.69 1.81 -0.71", "Zn 1.09 1.79 1.79", "S -0.16 0.39 3.19", "S -0.16 3.19 0.39", "S -3.19 0.39 0.38", "Zn -1.51 -3.75 -1.10", "Zn -1.51 -1.10 -3.76", "Zn 1.26 -3.75 1.66", "Zn 1.26 1.67 -3.76", "Zn 3.88 -1.06 1.67", "Zn 3.88 1.68 -1.07", "S -2.87 -2.36 -2.36"]}, "warnings_in_any_run_including_those_set_aside": {"cutoff_below_recommended": "The cutoff of 420 eV is below the recommended 500 eV.", "barrier_in_doubt": "The path is highest at an end point, so it has no barrier, to the accuracy of force_tolerance.", "neb_end_point": "The last end point is at least 0.127 eV higher than another geometry on the same side of the energy maximum, so the barrier from this end point is underestimated.", "lost_moment": "An atom or the cell lost its initial magnetic moment."}, "run_times": ["a first look at one charge, with several r²SCAN relaxations side by side, in our DFT code (65 atoms): 529 s on 16 vCPUs (AMD EPYC).", "a stretch of the search, which is many r²SCAN relaxations and elastic bands, in our DFT code, 8 runs (65 to 217 atoms): 1,363 to 6,405 s each on 16 vCPUs (AMD EPYC).", "r²SCAN single point, in our DFT code, 2 runs (65 atoms): 44 to 49 s each on 16 vCPUs (AMD EPYC).", "r²SCAN single point, at the higher cutoff and on the finer mesh, in our DFT code, 7 runs (217 atoms): 217 to 347 s each on 16 vCPUs (AMD EPYC).", "relaxations in r²SCAN and then in HSE06, in our DFT code, 2 runs (65 atoms): 170 to 218 s each on 16 vCPUs (AMD EPYC).", "elastic bands in r²SCAN and then in HSE06, with their ends' relaxations, in our DFT code, 5 runs (65 atoms): 756 to 1,224 s each on 16 vCPUs (AMD EPYC).", "HSE06 single point, in our DFT code (65 atoms): 169 s on 16 vCPUs (AMD EPYC).", "r²SCAN single points that test a closed shell against spin-polarised states, in our DFT code (217 atoms): 763 s on 16 vCPUs (AMD EPYC).", "r²SCAN and HSE06 single points that test a closed shell against spin-polarised states, in our DFT code, 2 runs (65 atoms): 777 to 986 s each on 16 vCPUs (AMD EPYC)."]}